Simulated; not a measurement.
{"step": "Al(CH3)I* → AlI* + CH3*", "face": "γ-TiAl(110)", "about": "Part of a network of reactions for the thermal atomic layer deposition of TiAl on itself. The slab was cut from the crystal at rev-vdW-DF2's lattice (a = 2.808, c = 4.064 Å), and is 8.4 Å thick, with its lowest 57% of atoms held and Al outermost. Its indices are those of the usual four-atom cell, whose a is √2 times that one. In rev-vdW-DF2 it had the lowest surface energy, by only 1 to 3%, of 8 endings of 5 low-index faces that aren't polar, each in its smallest cell, at chemical potentials midway between those of the film's equilibria with its two neighbouring solids. In rev-vdW-DF2's tests of this slab with Cl, CO and an adatom, a finer k-mesh than the energies' moved an energy of adsorption by up to 0.02 eV (1.3%), a wider cell (where the site was the same) by 0.02 eV (1.4%), and more held layers by 0.09 eV (6.0%), where the percentages are of those energies' mean size. The film is taken to be this form of the crystal, though it may grow in another, or be amorphous. The clean slab has no moment in rev-vdW-DF2, but r²SCAN+rVV10 has a magnetic state that is 5 meV an atom lower, which isn't used.", "method": "Plane-wave PAW DFT in our DFT code. rev-vdW-DF2 made the structures and vibrations, from starts that learned potentials proposed, and r²SCAN+rVV10, optB88-vdW and RPBE are single points on those structures. optB88-vdW is close kin to rev-vdW-DF2, so their agreement shows little, and RPBE has no dispersion, so it binds large fragments too weakly. A star marks what is adsorbed. Each fragment is alone in its cell on a clean face, where a film that grows is crowded and rough. Energies are electronic, with no zero-point energy unless they say so. The slab is Al48Ti36, with its lowest 48 atoms held, in a cell of 1.37 nm² by 25 Å, with a dipole correction. Its k-mesh is 2×2 shifted for structures and 3×3 for energies, which are extrapolated from a Gaussian smearing of 0.2 eV. Each energy had a search for lower electronic states. rev-vdW-DF2's also tested for a magnet, and the other methods have spin only where it found one. Wavenumbers are with the slab held still, so by the reduced mass the stretch of a bond to one of its atoms is too low, by up to about half where that atom is much the lighter. Reactants and products are each at their lowest found, and apart, from runs that aren't among those timed here. Atoms count as bonded within 1.22 times the sum of their covalent radii plus 0.1 Å, and hollows of different stacking aren't told apart.", "search": "The learned potential PET-MAD began 18 scans and 40 guesses with the bonds half made, and refined the lowest, which it also tried at 24 other places. Another learned potential climbed from 32 copies of the lowest tops. DFT tried 2 of the lowest paths, and a lower one may exist. Moves between sites and conformers are taken to be faster than the step. One calculator jumped between all these structures, which is the likely cause of any warning on its trajectory's energy.", "known_errors": ["Against 15 barriers of small molecules on Ru, Rh, Ir and NiAl, derived from measurements (three are those of functionals that match molecular beams, one of them RPBE), the mean absolute error was 0.41 eV (46% of the mean size) in rev-vdW-DF2, 0.50 (55%) in r²SCAN+rVV10, 0.35 (39%) in optB88-vdW and 0.16 (18%) in RPBE. On average rev-vdW-DF2 put the 7 from the gas 0.56 eV (77%) too low, the 5 splittings on the surface 0.29 eV (31%) too low and the 3 recombinations 0.28 eV (22%) too high. In rev-vdW-DF2, 29 differences between them of over 0.2 eV (0.87 on average) were 58% off, and 86% had the right sign. So rev-vdW-DF2 missed our pass mark (0.2 eV and 25%, with differences under 50% off and 85% right in sign). RPBE met it. Trends between faces are barely tested. No measured case had a halogen, a precursor or a large ligand, or was on Mo or a silicide.", "In all 26 whole reactions that were checked against tabulated enthalpies (of metal halides, carbonyls and RuO₄), all four methods put the way from the gaseous precursor to the film too far uphill, by a mean 1.6 to 1.9 eV a molecule (47% to 57% of the mean size). Their spread doesn't show this error, and how it's shared among the steps is unknown.", "A random 162 steps were searched again on PET-MAD alone, about three times as hard and from another seed. In rev-vdW-DF2 its top was over 0.1 eV lower (about 14% of a typical barrier) in 24, and that much higher in 11. Only 10 of the lower ones were converged saddles that lead to the products, and those were at most 0.5 eV lower.", "As a test of the program alone, VASP made r²SCAN+rVV10 single points on the same structures for 1099 steps of smaller fragments without spin. Its barriers differed from our DFT code's by a mean 0.004 eV (0.6% of their mean size), and by at most 0.03."], "outcome": "The top is a saddle that was converged on DFT's forces, with a negative curvature along its mode. DFT relaxations from its two sides gave the structures before and after it. Those could stop at 0.05 eV/Å, so either may be a shelf and no true minimum.", "top_above_the_reactants_eV": {"rev-vdW-DF2": 0.4, "r²SCAN+rVV10": 0.41, "optB88-vdW": 0.4, "RPBE": 0.42, "range": "0.02 eV, 5% of their mean size (0.01 eV without RPBE)"}, "reaction_energy_eV": {"rev-vdW-DF2": 0.35, "r²SCAN+rVV10": 0.39, "optB88-vdW": 0.33, "RPBE": 0.26, "range": "0.13 eV, 39% of their mean size (0.06 eV without RPBE)", "signs": "agree"}, "rates": {"about": "By transition-state theory, at kT/h over the highest in free energy of the top and the two sides, with no tunnelling, diffusion or count of equivalent paths. Where two fragments meet, a constant is per site, and is to be multiplied by both coverages. The adsorbate's atoms vibrate harmonically on a rigid slab, with imaginary modes and those under 50 cm⁻¹ raised to that, which understates the entropy of what is loosely bound.", "°C": [200, 300, 400], "forward": {"rev-vdW-DF2_zero_point_change_to_the_top_eV": -0.01, "rev-vdW-DF2_prefactor_over_the_top_at_300_°C_per_s": "1.5e+12", "log10_rate_constant_per_s": {"rev-vdW-DF2": [8.1, 8.8, 9.3], "r²SCAN+rVV10": [7.9, 8.7, 9.2], "optB88-vdW": [8.1, 8.8, 9.3], "RPBE": [7.9, 8.7, 9.2], "range": [0.2, 0.1, 0.1], "range_without_RPBE": [0.2, 0.1, 0.1]}}, "backward": {"rev-vdW-DF2_zero_point_change_to_the_top_eV": 0.0, "rev-vdW-DF2_prefactor_over_the_top_at_300_°C_per_s": "5.2e+11", "log10_rate_constant_per_s": {"rev-vdW-DF2": [11.3, 11.3, 11.4], "r²SCAN+rVV10": [11.5, 11.6, 11.6], "optB88-vdW": [11.0, 11.1, 11.2], "RPBE": [10.0, 10.3, 10.5], "range": [1.5, 1.3, 1.1], "range_without_RPBE": [0.5, 0.5, 0.4]}}}, "in_rev-vdW-DF2": {"apart": {"Al(CH3)I*": "Al to 4 Al and 1 Ti; I to 1 Al", "AlI*": "Al to 4 Al and 1 Ti", "CH3*": "C to 1 Al"}, "along_the_path": {"before": {"eV_against_the_top_on_the_structures_mesh": -0.4, "parting_Al1–C2_Å": 1.98, "bonded": "Al to 4 Al and 1 Ti; I to 1 Al"}, "top": {"eV_against_the_top_on_the_structures_mesh": 0.0, "parting_Al1–C2_Å": 2.63, "bonded": "Al to 4 Al and 1 Ti; C to 1 Al"}, "after": {"eV_against_the_top_on_the_structures_mesh": -0.07, "parting_Al1–C2_Å": 3.36, "bonded": "Al to 4 Al and 1 Ti; C to 1 Al"}}, "at_the_top": {"bonds_to_the_slab_Å": {"Al1–Ti(s)": [2.54], "Al1–Al(s)": [2.66, 2.82, 2.86, 2.99], "C2–Al(s)": [2.07]}, "own_bonds_Å": {"C2–H3": 1.1, "C2–H4": 1.1, "C2–H5": 1.11, "Al1–I6": 2.54}, "bader_charge_e": -0.99, "bader_charges_e": {"Al1": 0.48, "C2": -0.79, "H3": 0.0, "H4": 0.0, "H5": 0.01, "I6": -0.7}, "work_function_eV": {"clean": 4.29, "with_it": 4.5}, "d_band_centre_of_the_bonded_atoms_when_clean_eV": 1.13, "largest_move_of_a_slab_atom_Å": 0.38, "wavenumbers_cm-1": "68i 15 45 91 100 142 170 196 384 411 537 640 1172 1386 1389 2893 2963 3000", "structure_Å": "Al1 0.00 0.00 1.21; C2 -2.04 1.20 2.35; H3 -1.27 1.82 2.85; H4 -2.14 0.26 2.91; H5 -2.99 1.74 2.49; I6 1.05 -0.52 3.47; Ti(s) 0.08 -0.21 -1.32; Al(s) -2.00 -1.63 -0.04; Al(s) 2.21 -1.59 -0.01; Al(s) -2.17 1.21 0.28; Al(s) 2.25 1.19 -0.01"}}, "run_times": ["a search for a fragment's poses with the learned potential PET-MAD (90 atoms): 463 s on 16 vCPUs (AMD EPYC).", "a search for a step's saddles with the learned potential PET-MAD (90 atoms): 910 s on 16 vCPUs (AMD EPYC).", "rev-vdW-DF2 search for a saddle and its ends in our DFT code, with the learned potential PET-MAD choosing the steps, 2 runs (90 atoms): 978 to 2,235 s each on 16 vCPUs (Intel Xeon).", "rev-vdW-DF2 relaxation of a slab in our DFT code (84 atoms): 24 s on 16 vCPUs (AMD EPYC).", "rev-vdW-DF2 single point on a slab in our DFT code, with a search for lower electronic states, 3 runs (84 to 90 atoms): 22 to 260 s each on 16 vCPUs (AMD EPYC).", "r²SCAN+rVV10 single point on a slab in our DFT code, with a search for lower electronic states, 2 runs (84 to 90 atoms): 85 to 143 s each on 16 vCPUs (AMD EPYC).", "optB88-vdW single point on a slab in our DFT code, with a search for lower electronic states, 2 runs (84 to 90 atoms): 35 to 40 s each on 16 vCPUs (AMD EPYC).", "RPBE single point on a slab in our DFT code, with a search for lower electronic states, 2 runs (84 to 90 atoms): 26 to 220 s each on 16 vCPUs (AMD EPYC, Intel Xeon).", "searches for saddles and their ends with a learned potential, and not DFT (90 atoms): 9 s on one shared H100.", "rev-vdW-DF2 force constants of an adsorbate by finite differences in our DFT code (90 atoms): 426 s on 16 vCPUs (AMD EPYC)."]}